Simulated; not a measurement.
{"what": "The passage of one NO molecule from the gas through graphene with a six-atom hole (one ring).", "series": ["Gases through graphene with a six-atom hole (one ring) (the gas changes)", "NO through openings in graphene (the opening changes)", "NO through sheets with a six-atom hole (one ring) (the sheet changes)"], "method": "Plane-wave PAW DFT in VASP 6.6.1, with Gaussian smearing of 0.05 eV, and a correction of the energy for the cell's dipole. Structures, and every value that names no other method, are from r²SCAN+rVV10 on a shifted 2×2 k-mesh, at its own lattice constant. Structures, paths and vibrations are on quicker settings (450 eV, coarser grids and softer datasets), and the values under energies are single points at 500 eV. At each minimum and top the next lower total moment was tried too. So was the next higher, if the free guest and the empty sheet have that much, if moments were opposed, or if the gap for turning a spin was under 1.2 eV. Where a low-lying state had two or more unpaired electrons on separate atoms, one start with those opposed was tried as well. The values of HSE06+D3(BJ), rev-vdW-DF2, RPBE+D3(0) are single points at those structures, from r²SCAN+rVV10's lowest spin state and any of another total within 0.4 eV, and not their own minima or saddles. D3 is added by the library dftd3, with no three-body term. Each value under energies includes the change that r²SCAN+rVV10 gave on a shifted 4×4 k-mesh. The periodic cell is neutral, with one guest, and the sheet free-standing, with no substrate or field. Spin is collinear, with no spin–orbit coupling. Energies are static, with no zero-point or thermal terms, except where they say so.", "search": "The learned potential PET-MAD-S 1.6 proposed the structures. It relaxed the gas from 36 random places and turns within the sheet, each at a fixed height and within 3.0 Å of the defect's middle, and from ten above it. From 3 of the lowest of those in which the gas and the sheet stayed whole, it pulled the gas out to both sides, which gave 3 whole ways through. r²SCAN+rVV10 followed the lowest from end to end, by our own optimiser: each image was relaxed across the path, with a spring to its proposed place, and the saddles of any highest humps were then converged with no spring. A saddle's order was tested only in the gas's own vibrations. Minima were relaxed in r²SCAN+rVV10 with every atom free and the cell fixed. No way was tried on which the gas comes out in pieces or changes atoms with the sheet, and reactions weren't searched for, so a lower route or minimum may exist.", "lab_check": "This kind missed four of its five marks against measurements, in r²SCAN+rVV10, one of them only for want of two rates. The barriers out of bilayer silica's cage for Ar, Kr and Xe are 1% under, 11% over and 22% over those that we infer from release temperatures on Ru (Zhong et al., Adv. Funct. Mater. 29, 1806583), so their rise from Ar to Xe is 57% too steep. Ten wells on graphene are 19% deeper in all than values scaled from graphite's, and neon's twice as deep. Three wells' heights are within 4%. Of twelve measured limits on rates through perfect sheets, ten are met, and for two we have no rate. We found no measured barrier for a known vacancy, boundary or hole, so those are unchecked.", "known_errors": "The search can miss a lower path or minimum. Eight random cases were searched again, harder and from another seed: seven gave the same within 2 meV, and one a top 16% higher. In cells 1.8 times as large, three cases on graphene and h-BN had tops and wells within 7%. The other functionals are at the main one's lattice constant, so part of their spread is strain. In graphene and h-BN, RPBE gains about 0.8 eV for each Å by which the sheet's bonds lengthen in all, which can be most of a low barrier, and rev-vdW-DF2 a third of that. On the chalcogenides that turns the relaxations' noise into up to 0.01 eV, or all of helium's well. ", "definitions": "Energies count from the free, relaxed gas and the empty sheet, unless they say otherwise. The path runs from above the sheet to below it. A height is that of the gas's centre of mass over the sheet's middle plane, as that lies about the opening. A well is a minimum in which the gas is whole, and none of its atoms lies within 1.2 times their covalent radii's sum of one of the sheet's. A minimum that fails that test counts as bonded, but for a noble gas's. The energy that is simply called the well's is that of the lowest before the path's first hump, or where the faces are alike, of any deeper one after its last, whose mirror image would come first. One within the opening is any between the first and last humps, and can lie outside the sheet. The contacts are the shortest, and the tightest for the atoms' covalent radii, and needn't be whole shells. An element's widening is the mean move, away from the gas and within the sheet's plane, of its atom that is nearest to the gas and any up to 0.3 Å further. A tilt is the angle of the line from its N to its O from the upward normal.", "doubts": ["Some of these results are doubtful; see the notes after them."], "empty_sheet": {"cell": "C66", "lattice_constant_A": 2.456, "faces_are_alike": true, "widest_straight_channel_radius_to_the_nuclei_A": 2.92, "buckling_A": 0.0, "cell_moment_muB": 0, "largest_opposed_moments_in_the_atoms'_spheres_muB": {"r²SCAN+rVV10": [0.58, -0.58], "HSE06+D3(BJ)": [0.58, -0.58], "rev-vdW-DF2": [0.51, -0.51], "RPBE+D3(0)": [0.52, -0.52]}, "about": "It was relaxed from the lowest form that an earlier search, in our DFT code, had found from starts near the plain cut. One whose atoms have hopped to other sites could be lower.", "largest_move_as_the_opening_relaxed_A": 0.09}, "free_gas": {"bonds_A": ["N–O 1.159"], "moment_muB": {"r²SCAN+rVV10": 1.0, "HSE06+D3(BJ)": 1.0, "rev-vdW-DF2": 1.0, "RPBE+D3(0)": 1.0}}, "outcome": "In r²SCAN+rVV10 the path's images show no hump of over 0.02 eV, so no saddle was climbed. The gas bonds to the opening on its way, so it may stay there, and block it or react further, instead of passing. The search met a minimum in which the gas has broken, 7.61 eV under the free gas in r²SCAN+rVV10, which includes any change in the sheet's own form. The barrier to that wasn't calculated.", "energies": {"bonded_minimum_over_the_free_gas_eV": {"r²SCAN+rVV10": -7.61, "HSE06+D3(BJ)": -7.85, "rev-vdW-DF2": -8.5, "RPBE+D3(0)": -8.0}}, "bonded_minimum": {"height_A": 0.0, "from_the_axis_A": 0.82, "tilt_degrees": 90, "own_bonds_A": ["N–O 2.980"], "closest_contacts_A": ["N to C 1.40", "N to C 1.41", "O to C 1.43", "O to C 1.44"], "bader_charge_e": -1.99, "largest_move_of_a_sheet_atom_A": 0.36, "cell_moment_muB": 0, "largest_opposed_moments_in_the_atoms'_spheres_muB": {"r²SCAN+rVV10": [0.56, -0.57], "HSE06+D3(BJ)": [0.56, -0.57], "rev-vdW-DF2": [0.5, -0.5], "RPBE+D3(0)": [0.51, -0.51]}, "about_the_moments": "On the finer k-mesh r²SCAN+rVV10 gives the cell 0.27 μB, so these moments come partly from the coarser one."}, "path": {"about": "In r²SCAN+rVV10 on the quicker settings and the coarser mesh, with the smearing's entropy. Here energies count from the first image, in which the gas is already near the sheet. The images include the saddles that were climbed. The others are only roughly relaxed, on springs, and can lie a few per cent over those. Of two humps that mirror each other only one was climbed.", "images_height_A": [3.33, 2.96, 2.63, 2.35, 2.09, 1.75, 1.59, 1.44, 1.08, 0.72, 0.35, -0.02, -0.38, -0.75, -1.11, -1.46, -1.78, -1.85, -2.07, -2.36, -2.63, -2.96, -3.33], "images_eV": [0.0, -0.73, -1.2, -1.54, -1.8, -2.09, -2.61, -4.08, -4.62, -4.91, -5.05, -5.09, -5.05, -4.89, -4.59, -4.05, -2.89, -2.0, -1.8, -1.54, -1.2, -0.73, 0.01], "images_tilt_degrees": [43, 44, 47, 50, 53, 61, 75, 84, 86, 87, 88, 90, 92, 93, 94, 96, 102, 112, 131, 130, 133, 136, 137], "images_cell_moment_muB": [1.0, 1.0, 1.0, 1.0, 1.0, 1.0, 1.0, 1.0, 1.0, 1.0, 1.0, 1.0, 1.0, 1.0, 1.0, 1.0, 1.0, 1.0, 1.0, 1.0, 1.0, 1.0, 1.0]}, "structures": {"about": "Cartesian positions in Å, from r²SCAN+rVV10, of the guest and then of 24 of the sheet's atoms about its way.", "cell": [[14.737, 0.0, 0.0], [-7.368, 12.762, 0.0], [0.0, 0.0, 14.0]], "empty": ["C -1.22 3.55 0.00", "C 0.00 2.92 0.00", "C 2.46 -2.83 0.00", "C 2.53 -1.46 0.00", "C 2.53 1.46 0.00", "C 3.68 0.71 0.00", "C 1.22 3.55 0.00", "C 2.46 2.83 0.00", "C 3.68 -0.71 0.00", "C -4.91 -2.84 0.00", "C -3.69 -3.55 0.00", "C -4.92 -1.42 0.00", "C -4.92 1.42 0.00", "C -3.68 0.71 0.00", "C -1.23 -4.97 0.00", "C -2.46 -2.83 0.00", "C -1.22 -3.55 0.00", "C -3.68 -0.71 0.00", "C -2.53 -1.46 0.00", "C -2.53 1.46 0.00", "C -3.69 3.55 0.00", "C -2.46 2.83 0.00", "C 0.00 -2.92 0.00", "C 1.22 -3.55 0.00"], "bonded_minimum": ["N -1.68 -0.04 0.00", "O 0.90 1.46 0.00", "C -1.07 3.30 0.00", "C 0.29 2.77 0.00", "C 2.48 -2.90 0.00", "C 2.47 -1.52 0.00", "C 2.32 1.62 0.00", "C 3.49 0.77 0.00", "C 1.33 3.67 0.00", "C 2.54 2.99 0.00", "C 3.55 -0.69 0.00", "C -4.95 -2.81 0.00", "C -3.65 -3.41 0.00", "C -5.04 -1.42 0.00", "C -5.02 1.40 0.00", "C -3.85 0.67 0.00", "C -1.19 -4.88 0.00", "C -2.41 -2.63 0.00", "C -1.19 -3.42 0.00", "C -3.86 -0.70 0.00", "C -2.52 -1.16 0.00", "C -2.50 1.10 0.00", "C -3.59 3.38 0.00", "C -2.33 2.57 0.00", "C 0.08 -2.90 0.00", "C 1.26 -3.60 0.00"]}, "notes_on_the_results": {"doubts": ["1 of the proposed minima didn't relax in DFT, and could be lower."]}, "run_times": ["r²SCAN+rVV10 relaxations of the perfect sheet's unit in VASP, at eight lattice constants (2 atoms): 292 s on 8 vCPUs (AMD EPYC).", "r²SCAN+rVV10 relaxation in VASP, with any trials of other spin states, 7 runs (66 to 68 atoms): 1,370 to 22,444 s each on 16 vCPUs (AMD EPYC).", "r²SCAN+rVV10 relaxation in VASP, with any trials of other spin states (2 atoms): 1,289 s on 8 vCPUs (Intel Xeon).", "a search for resting places and paths, by the learned potential PET-MAD-S 1.6 (68 atoms): 593 s on 8 vCPUs (AMD EPYC).", "r²SCAN+rVV10 relaxation of one image across its path, in VASP, 40 runs (68 atoms): 830 to 9,936 s each on 16 vCPUs (AMD EPYC, Intel Xeon).", "r²SCAN+rVV10 search for a saddle in VASP, which didn't settle (68 atoms): 4,072 s on 16 vCPUs (AMD EPYC).", "single points in VASP, with any trials of other spin states, by r²SCAN+rVV10, rev-vdW-DF2, RPBE+D3(0), 2 runs (66 to 68 atoms): 6,444 to 7,816 s each on 16 vCPUs (AMD EPYC).", "single points in VASP, with any trials of other spin states, by r²SCAN+rVV10, HSE06+D3(BJ), 2 runs (66 to 68 atoms): 2,584 to 7,540 s each on 32 vCPUs (AMD EPYC).", "the guest's vibrations by finite differences, in r²SCAN+rVV10, in VASP (2 atoms): 1,518 s on 8 vCPUs (AMD EPYC).", "single points in VASP, with any trials of other spin states, by r²SCAN+rVV10, rev-vdW-DF2, RPBE+D3(0) (2 atoms): 517 s on 8 vCPUs (AMD EPYC).", "single points in VASP, with any trials of other spin states, by r²SCAN+rVV10, HSE06+D3(BJ) (2 atoms): 380 s on 8 vCPUs (AMD EPYC).", "single points in VASP, with any trials of other spin states, by r²SCAN+rVV10 (2 atoms): 184 s on 8 vCPUs (Intel Xeon)."]}